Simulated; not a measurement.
{"formula": "LaCuO2", "space_group": "R-3m", "property": "relaxed structure and ground state", "method": {"name": "HSEsol", "program": "dft", "in_general": "The crystal is relaxed with density functional theory in a plane-wave PAW code, using HSEsol, a hybrid of PBEsol with a quarter of exact exchange at short range, with spin. DFT starts from a learned potential's guess (PET-MAD or PET-OMat) where that lies near the starting structure, and from the starting structure too where the guess goes far. A few collinear magnetic orders are tried wherever a moment survives, and the relaxation keeps the starting symmetry unless such an order lowers it. All this is at 0 K, for perfectly ordered crystals, without zero-point energy, spin–orbit coupling, a Hubbard U or long-range dispersion forces. Here r²SCAN relaxes each crystal first and searches its magnetic orders. HSEsol then relaxes it again on a coarser k-mesh, and its energy is corrected to the usual mesh by the change that r²SCAN shows between the two. In HSE06, where we tested it, that leaves an error of about 2 meV per atom in an insulator, and up to 20 in a metal. Where both functionals give a crystal no moments and a gap of over 0.15 eV, and r²SCAN shows that the coarser mesh displaces its structure, that is corrected in the same way.", "caveats": ["HSEsol keeps HSE06's screening length, which HSE06's authors chose partly by its agreement with 13 solids' measured band gaps, and this crystal may have been among them."]}, "values": {"volume_Å3_per_atom": 17.62, "density_g_per_cm3": 5.52, "formation_energy_eV_per_atom": -2.457, "band_gap_eV": 3.85, "least_direct_gap_eV": 3.92, "magnetic_order": "none"}, "structure": {"cell": {"a": 3.809, "c": 16.831}, "sites": [["La", "3a", 0, 0, 0], ["Cu", "3b", 0, 0, 0.5], ["O", "6c", 0, 0, 0.3938]], "relaxed_in": "HSEsol", "starting_structure": "a measured one from the Crystallography Open Database", "before_relaxation": {"space_group": "R-3m", "cell": {"a": 3.83, "c": 17.1}, "sites": [["La", "3a", 0, 0, 0], ["Cu", "3b", 0, 0, 0.5], ["O", "6c", 0, 0, 0.392]]}}, "measured": ["Measured at an unlisted temperature: a = 3.830 Å and c = 17.100 Å (Haas and Kordes, Zeitschrift für Kristallographie 129, 259, 1969; COD 9008169). The relaxed volume is 2.6% smaller. In the measured cell, the relaxed fractional coordinates put every atom within 0.04 Å of its measured place."], "notes_on_the_results": {"notes": ["Relaxed LaCuO₂: space group R-3m, 4 atoms in the primitive cell, 17.62 Å³ per atom, 5.52 g/cm³", "Neighbours: La has 6 O at 2.42 Å. Cu has 2 O at 1.79 Å (180° apart). O has 1 Cu at 1.79 Å and 3 La at 2.42 Å. The shortest La–Cu distance is 3.56 Å, La–La 3.81 Å and Cu–Cu 3.81 Å.", "Formation energy: −2.457 eV per atom, from double hcp La (space group P6_3/mmc), fcc Cu (space group Fm-3m) and O₂ molecules.", "Magnetism: no moments.", "r²SCAN had relaxed the crystal to 18.09 Å³ per atom.", "Band gap (HSEsol): 3.85 eV, indirect, from a point near k = (0.29, 0.29, 1.5) to the zone-boundary point k = (0.5, 0, 0.5). The least direct gap is 3.92 eV, at the zone-boundary point k = (0.5, 0, 0.5). On this structure r²SCAN's gap is 2.76 eV, and direct. Here k is in the reciprocal axes of the conventional cell."]}, "run_times": {"this_calculation": ["r²SCAN single point, 4 runs (4 atoms): from 3 s (108 k-points) to 6 s (675 k-points) on 4 vCPUs (AMD EPYC), summing to 17 s.", "r²SCAN relaxation (4 atoms, 196 k-points, 5 steps): 5 s on 4 vCPUs (AMD EPYC).", "HSEsol relaxation (4 atoms, 108 k-points, 7 steps): 39 s on 16 vCPUs (AMD EPYC).", "r²SCAN single point with band energies, 2 runs (4 atoms, 196 k-points): 5 s (bands at 99 k-points) and 6 s (bands at 8 k-points) on 4 vCPUs (AMD EPYC).", "HSEsol single point with band energies (4 atoms, 196 k-points, bands at 1 k-point): 17 s on 16 vCPUs (Intel Xeon).", "Together these used 17 vCPU-minutes."]}}